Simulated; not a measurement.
{"formula": "Ti3Ni", "space_group": "Cmcm", "property": "orbital make-up of the electronic states", "method": {"name": "r²SCAN, with Löwdin's projections of the states", "program": "our DFT code", "known_error": "In our tests on 61 crystals, our DFT code and VASP agreed within 0.05 eV on a centre and 1 point on a share nine times in ten, but another choice of orbitals often changes a share by 10 to 60% of itself, and typically moves a centre by 0.1 eV, or by 0.3 for an early metal's d and 0.7 for a metal's p."}, "notes": ["Our DFT code projects the states on free atoms' orbitals, made orthogonal by Löwdin's method, and our own script averages over energy, so counts and shares are approximate.", "A shell's centre is the mean energy of the middle 80% of its filled states, over all its element's atoms, and its marks are the means around their 10% and 90% points. Its count includes its share of the bonds, so a formally empty shell has one too.", "Energies are from the Fermi level, and states are counted down to −12 eV, or −17 for Ti 3d. A shell may have gaps between its marks, so its centre is a mean and needn't be a level. Weight in a distant band can pull a mark far out, and the centre too.", "Densities of states are of both spins, and are converged to about 5%, except beside narrow peaks and in dips. Those at the Fermi level are averaged over about 0.1 eV, so beside a steep edge they take in its tail.", "The rest of the states lies in shells that aren't named, such as most elements' outer s, or in no orbital, as between the atoms. Most metals' empty p shells aren't projected on, so their neighbours' counts and shares take in part of that weight."], "values": {"filled_shells": {"Ti 3d": {"electrons_per_atom": 3.0, "centre_eV": -1.52, "lower_mark_eV": -3.3, "upper_mark_eV": -0.3}, "Ni 3d": {"electrons_per_atom": 8.8, "centre_eV": -2.53, "lower_mark_eV": -3.2, "upper_mark_eV": -1.3}}, "states_at_the_fermi_level_per_eV_per_atom": 0.82, "mean_states_per_eV_per_atom_in_ranges_from_the_fermi_level": {"−1.5 to 0 eV": 1.2, "−0.3 to 0 eV": 0.93, "0 to 0.3 eV": 0.94, "0 to 1.5 eV": 1.25}, "shares_at_the_fermi_level_percent": {"Ti 3d": 71, "Ni 3d": 12, "the rest": 17}, "states_at_the_fermi_level_per_eV_per_atom_of_its_element": {"Ti 3d": 0.77, "Ni 3d": 0.4}}, "structure": {"cell": {"a": 6.505, "b": 9.268, "c": 4.047}, "sites": [["Ti", "4c", 0, 0.1048, 0.25], ["Ti", "8g", 0.2113, 0.384, 0.25], ["Ni", "4c", 0, 0.6736, 0.25]], "relaxed_in": "r²SCAN", "starting_structure": "a calculated one from the Open Quantum Materials Database"}, "ground_state": {"method": "r²SCAN", "program": "our DFT code", "energy_above_hull_meV_per_atom": 69, "magnetic_order": "none"}, "notes_on_the_results": {"notes": ["Within 1.5 eV of the Fermi level the density of states, per eV and atom and averaged over about 0.1 eV, is highest (1.90) at +0.65 eV. Within 1.5 eV of the Fermi level it is lowest (0.80) at −0.05 eV.", "The remaining notes are on the crystal's structure and ground state.", "Another structure of this formula, one built by analogy with a form of Ti₃Pd, in space group Pm-3n, lies 38 meV per atom below the crystal."]}, "run_times": {"this_property": ["Our DFT code, r²SCAN single point with density of states (8 atoms, 441 k-points, 2,704-point k-mesh for the density of states): 20 s on 16 vCPUs (Intel Xeon)."]}}